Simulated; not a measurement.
{"formula": "SrZnPdF6", "space_group": "P312", "property": "surface energy and band edges", "of": {"face": "(1 0 -1 1)", "terminations": ["F, with F at 0.39 Å and Zn at 0.72 Å beneath it as cut", "F, with F at 0.18 Å and Pd at 0.65 Å beneath it as cut"]}, "method": {"name": "r²SCAN on a slab, with HSE06 for the band edges that are marked so", "program": "dft", "known_error": "Magnets with a gap are untested, and on ten faces of other crystals ionisation energies were on average 0.8 eV too low in r²SCAN and 0.4 eV off in HSE06, and up to 1.7 and 1.1 too low."}, "notes": ["The slab was started in the crystal's magnetic order, and no other was tried at the face.", "The band edges are the crystal's own, and leave out the face's states in the gap, which either side may hold.", "The moments are sizes, for each element's outermost atoms, however deep those lie. Each is within a sphere whose radius is about 0.4 of its atom's shortest bond, so a change in that bond at the face changes the value by that alone.", "The cut breaks 5.2 Sr–F (2.44 Å), 2.6 Pd–F (2.18 Å) and 2.6 Zn–F (2.04 Å) bonds per nm², for the two new faces together.", "The slab's two sides differ, so its energy and stress are their means, and any pair of numbers is in the order of the terminations.", "The slab's atoms weren't shaken in DFT, so any distortion that orders the orbitals at the face may have been missed. In our tests with a U on six faces whose ions have a choice of orbitals, shaking lowered two surface energies, by 12 and 23%.", "The slab is bare and stoichiometric. A learned potential (PET-OMat) chose its cut and starting positions, from which r²SCAN relaxed it, with its middle held. A reconstruction may have been missed.", "The remaining notes are on the crystal's structure and ground state.", "r²SCAN can choose the wrong magnetic order, or give one to a crystal that really has none."], "caution": "The crystal's structure or ground state is in some doubt; see the notes after the results.", "values": {"mean_surface_energy_J_per_m2": 0.47, "ionisation_energy_eV": [7.01, 6.75], "electron_affinity_eV": [4.63, 4.38], "ionisation_energy_hse06_eV": [8.15, 7.84], "electron_affinity_hse06_eV": [4.0, 3.68], "filled_surface_states_above_valence_top_eV": 0.51, "empty_surface_states_below_conduction_bottom_eV": 0.14, "mean_tensile_surface_stress_averaged_over_directions_N_per_m": 0.9, "outer_atoms_move_out_from_slab_middle_A": [{"F": -0.03}, {"F": -0.11}], "moment_within_spheres_of_topmost_atoms_μB": [{"Pd": 1.4}, {"Pd": 0.0}], "their_moment_within_spheres_in_the_crystal_μB": [{"Pd": 1.43}, {"Pd": 1.43}]}, "structure": {"cell": {"a": 5.49, "c": 5.186}, "sites": [["Sr", "1a", 0, 0, 0], ["Zn", "1d", "1/3", "2/3", 0.5], ["Pd", "1f", "2/3", "1/3", 0.5], ["F", "6l", 0.0196, 0.3649, 0.7186]], "relaxed_in": "r²SCAN", "starting_structure": "a calculated one from the Alexandria database", "slab": {"atoms": 45, "thickness_A": 17.5, "surface_cell": {"a": 5.49, "b": 7.55, "gamma": 68.7}}}, "ground_state": {"method": "r²SCAN", "program": "dft", "energy_above_hull_meV_per_atom": 42, "magnetic_order": "ferromagnetic", "kind_of_order_is_decided_in_this_method": false}, "notes_on_the_results": {"notes": ["The remaining notes are on the crystal's structure and ground state.", "The magnetic order is undecided, since the lowest states are too close to rank with confidence.", "The gap depends on the order: in r²SCAN and on the same k-points, another state, with opposed spins and no net moment, has a gap that is 0.07 eV wider.", "Without a U, the gap in r²SCAN of a compound with moments on an open d shell can be several times too narrow."]}, "run_times": {"this_property": ["The learned potential PET-OMat, first guess at the structure, which DFT may not use (9 atoms): 16 s on 4 vCPUs (AMD EPYC).", "The learned potential PET-OMat, screening and relaxations of candidate slabs, 3 runs (at most 96 atoms): from 97 s (1 face) to 8.5 min (12 faces) on 16 vCPUs (AMD EPYC), summing to 12 min.", "r²SCAN single point, 11 runs (spin-polarised): from 22 s (27 atoms, 6 k-points, cell with vacuum) to 1.7 min (45 atoms, 12 k-points, cell with vacuum) on 16 vCPUs (Intel Xeon), summing to 9.6 min.", "r²SCAN single point, 2 runs (9 atoms, spin-polarised): 19 s (108 k-points) and 31 s (84 k-points) on 4 vCPUs (Intel Xeon).", "r²SCAN relaxation in a fixed cell, 6 runs (spin-polarised, cell with vacuum): from 45 s (27 atoms, 9 k-points, 5 steps) to 2.3 min (45 atoms, 9 k-points, 6 steps) on 16 vCPUs (Intel Xeon), summing to 11 min.", "r²SCAN single point with band energies, 3 runs (12 k-points, spin-polarised, cell with vacuum): from 2.0 min to 3.4 min (both of those: 54 atoms, bands at 18 k-points) on 16 vCPUs (Intel Xeon), summing to 8.8 min.", "r²SCAN single point with band energies (9 atoms, 4×4×4 k-mesh, bands at 1 k-point, spin-polarised): 14 s on 4 vCPUs (Intel Xeon).", "HSE06 single point with band energies (9 atoms, 4×4×4 k-mesh, bands at 4 k-points, spin-polarised): 37 s on 16 vCPUs (AMD EPYC).", "HSE06 single point, 3 runs (6 k-points, spin-polarised, cell with vacuum): from 1.9 min (27 atoms) to 4.4 min (36 atoms) on 16 vCPUs (Intel Xeon), summing to 9.7 min.", "Together these used 14 vCPU-hours.", "These runs were for 3 cuts of its faces together."]}}